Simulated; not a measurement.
{"formula": "Ca2La3Mg3", "space_group": "Immm", "property": "plasma frequency and Fermi velocity", "method": {"name": "r²SCAN", "program": "The DFT code and BoltzTraP2 26.3.1", "known_error": "In our tests on 28 metals, its plasma frequencies missed the measured ones by 13% in the median and were mostly too high, most of all in the magnets Fe and FeSn, at 1.7 and 2.6 times the measured."}, "notes": ["BoltzTraP2 interpolated the bands from 2452 irreducible k-points. The sums over the Fermi surface are at 300 K, without spin–orbit coupling. The plasma frequency is Drude's, unscreened. All electrons are taken to have one mean free path λ, which isn't calculated. Correlations that make electrons heavier are left out.", "These are the figures of the magnetic order that is given, and can change much with that order.", "The remaining notes are on the crystal's structure and ground state.", "r²SCAN can give a metal moments that are too large, or that the real one lacks, and can choose the wrong order."], "caution": "The crystal's structure or ground state is in some doubt; see the notes after the results.", "values": {"plasma_frequency_eV": 2.07, "rms_fermi_velocity_1e5_m_per_s": 2.36, "resistivity_times_mean_free_path_1e-16_ohm_m2": 29.9, "lowest_plasma_frequency_eV": 1.37, "highest_plasma_frequency_eV": 2.51, "resistivity_times_mean_free_path_along_best_axis_1e-16_ohm_m2": 20.9, "resistivity_times_mean_free_path_along_worst_axis_1e-16_ohm_m2": 62.0, "spin_polarisation_of_current_percent": 3}, "structure": {"cell": {"a": 3.969, "b": 5.799, "c": 23.758}, "sites": [["Ca", "4i", 0, 0, 0.2335], ["La", "2a", 0, 0, 0], ["La", "4j", 0.5, 0, 0.3819], ["Mg", "2c", 0.5, 0.5, 0], ["Mg", "4j", 0.5, 0, 0.1176]], "relaxed_in": "r²SCAN", "starting_structure": "a calculated one from the Alexandria database"}, "ground_state": {"method": "r²SCAN", "program": "dft", "energy_above_hull_meV_per_atom": 48, "magnetic_order": "ferrimagnetic", "kind_of_order_is_decided_in_this_method": false}, "notes_on_the_results": {"notes": ["The plasma frequency is 2.51 eV along b, 2.17 along a and 1.37 along c, with a root mean square of 2.07.", "The resistivity times λ is 20.9 × 10⁻¹⁶ Ω m² along b, 27.5 along a and 62.0 along c, with a harmonic mean of 29.9.", "The mean plasma frequency is 1.49 eV for the majority spin and 1.44 eV for the minority spin, which add in squares. In these sums the two spins have 0.52 and 0.49 states per eV and atom, with root-mean-square velocities of 2.36 and 2.36 × 10⁵ m/s. With one relaxation time, the current's spin polarisation is 3%, in favour of the majority spin.", "The remaining notes are on the crystal's structure and ground state.", "The magnetic order is undecided, since the lowest states are too close to rank with confidence."]}, "run_times": {"this_property": ["r²SCAN single point with band energies, 10 runs (8 atoms, 960 k-points, spin-polarised): from 58 s (bands at 142 k-points) to 1.8 min (bands at 1,226 k-points) on 16 vCPUs (AMD EPYC), summing to 13 min.", "BoltzTraP2, band interpolation and Boltzmann transport, 5 runs (8 atoms): from 5 s (16 bands, 65 irreducible k-points) to 52 s (17 bands, 2,452 irreducible k-points) on 4 vCPUs (AMD EPYC), summing to 78 s.", "Together these used 3.6 vCPU-hours."]}}